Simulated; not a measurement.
{"what": "Modifying a surface, as before an etch: OH replaced by Cl, on GaN(0001), with OH on three in four of the top Ga atoms and H₂O on the rest", "coverage": "3 exchanges in the cell, which is 2.9 per nm², or 1/4 for each (1×1) cell of the unreconstructed face", "series": "The coverage changes, through 1, 3, 6 and 9 in the cell.", "method": "Plane-wave PAW DFT in our DFT code, with a smooth cutoff centred on 570 eV, a Γ-centred 2×2 mesh, a dipole correction, and Gaussian smearing of 0.02 eV, extrapolated to zero. Slabs and gases were relaxed in r²SCAN+rVV10. RPBE, rev-vdW-DF2 and HSE06 are single points on the r²SCAN+rVV10 structures and lattice, and of those only rev-vdW-DF2 has dispersion. The cell keeps the untreated lattice, so a modified layer can be strained. Energies have no zero-point, thermal or spin–orbit terms, and none is a barrier. Each slab's energy had a search for lower electronic states, spin-polarised ones included (a lighter one in HSE06). Each gas is the lowest of a few shapes, in each functional's own lowest spin, which needn't be the measured ground state.", "starting_surface": "Ga₄₈H₂₄N₄₈O₁₂, over 104.9 Å². The slab was cut from the bulk crystal, with 4 bilayers, and H on three in four of the back's N atoms, which fills its bands. The lowest 2 bilayers and those H are held. The top's arrangement is the lowest in DFT of several that annealing with the learned potential PET-MAD-S proposed. The slab is undoped, so the field of the crystal's spontaneous polarisation isn't screened by carriers.", "search": "Basin hopping with short anneals, on the learned potentials PET-MAD-XS and PET-MAD-S (1.6), which have no spin, tried 3,872 structures, with the added atoms on the surface, in its bonds and beneath it. The lowest structures at a neighbouring coverage (after a further search) and with other added elements were also tried here, first on a learned potential. The surface's own atoms could move, but none was added or lost beyond the exchange, which fixes only the net composition. A structure didn't count if a molecule had come off (but for a hydride that hydrogen bonds hold), if two like added atoms had bonded, if one lay among the held atoms, or if it stood over 6 Å above the starting top. DFT calculated 17 of them and relaxed 13, with PET-MAD-S choosing the optimiser's steps. The lowest in this cell needn't be the real surface's form, nor one that it can reach.", "known_errors": "This surface's values haven't been checked against measurements. On elemental metals, r²SCAN+rVV10 overbound 14 measured adatoms by a mean 12% of their bonds (0.41 eV), and RPBE erred by 5%. Against nine measured enthalpies of reactions among main-group gases, the bare electronic energies were off by a mean 2% (0.16 eV) in r²SCAN+rVV10, 8% in RPBE, 5% in rev-vdW-DF2 and 2% in HSE06. Against four of tungsten's fluorides, which also lack spin–orbit coupling, r²SCAN+rVV10 overbound by a mean 7% (0.9 eV). Removal energies haven't been checked against measurements, and aren't etch rates. They can jump by several eV between coverages, with how well the hole heals. Of about 1,600 whose remaining atoms another calculation also reached, a fifth were over 10% lower with the rest in its lowest known form. RPBE's removal energies can be far below the others'. In one test each on Si, TiN and HfO₂, relaxing the slabs in RPBE at its own volume raised them by 1, 5 and 19% (up to 0.65 eV), which closed under a fifth of that difference. A second search, twice as hard and from another seed, ended over 0.05 eV a cell above or below the first in 3 of 78 plain overlayers, and in 33 of 76 rebuilt layers. Those 33 differed by a median 3% of the mean reaction energy (0.04 eV), and four by over 10%. On the same structures and one k-point, VASP differed from our DFT code by a mean 0.7% in both 173 reaction energies (0.01 eV) and 100 removal energies (0.03 eV).", "lowest_structure_in_r²SCAN+rVV10": "The added atoms lie on the surface, and break none of its back bonds.", "reaction_energies_eV (negative is downhill)": [{"reaction": "OH(surface) + HCl(g) → Cl(surface) + H₂O(g)", "mean_from_the_starting_surface": {"r²SCAN+rVV10": -0.57, "RPBE": -0.4, "rev-vdW-DF2": -0.53, "HSE06": -0.53}, "methods_on_its_sign": "they agree", "mean_from_1_to_3_in_the_cell": {"r²SCAN+rVV10": -0.53, "RPBE": -0.36, "rev-vdW-DF2": -0.49, "HSE06": -0.49}}, {"reaction": "OH(surface) + 1/2 Cl₂(g) → Cl(surface) + 1/2 O₂(g) + 1/2 H₂(g)", "mean_from_the_starting_surface": {"r²SCAN+rVV10": 0.95, "RPBE": 1.06, "rev-vdW-DF2": 1.03, "HSE06": 1.1}, "methods_on_its_sign": "they agree"}], "taking_off_an_atom": {"about": "The energy to take one atom of the surface into the gas, alone or with ligands from within 5 Å. PET-MAD-S ranked up to 12 unlike atoms that have enough within that reach, mostly with only their own and the nearest others, and DFT relaxed what the easiest of those left behind. That had no further search, so each value is an upper bound on its reaction's energy in this cell. A lone atom was taken from a modified site. Bonds and moves are net changes, since a like atom can drop into the hole. Only these products were tried.", "from_this_surface": [{"leaves_as": "GaCl₃(g)", "its_unpaired_electrons_in_r²SCAN+rVV10": 0, "energy_eV": {"r²SCAN+rVV10": 7.24, "RPBE": 4.43, "rev-vdW-DF2": 6.54, "HSE06": 5.97}, "methods_on_the_sign": "they agree", "bonds_cut": {"Ga–N": 3, "Ga–Cl": 2}, "its_ligands": "It had 1 of its 3 ligands, and took 2 from other atoms.", "atoms_tried": 2, "largest_move_of_the_rest_Å": 0.69}]}, "the_modified_layer": {"about": "All in r²SCAN+rVV10, as means over each group. For the surface's own atoms, two numbers are the values before and after the modification. Bonds are judged by distance. A back bond joins two of the starting surface's atoms, other than H and terminal groups, and counts as broken once it's 25% longer or another atom has gone into it. ICOHP (more negative for a stronger covalent bond, and not a bond energy) and the bond order ICOBI come from our DFT code's own, still provisional projection, and compare only between bonds of the same elements. Bader's charges are left out where their basins are in doubt. Löwdin's depend on the projection, and show only trends.", "added_atoms": [{"atoms": "3 Cl, bonded to 1 Ga", "height_over_those_Å": 2.19, "Bader_charge_e": -0.64, "Löwdin_charge_e": -0.27, "Cl–Ga": {"length_Å": 2.201, "ICOHP_eV": -6.4, "ICOBI": 0.79}}], "lowest_and_highest_added_atom_over_the_starting_top_Å": [-0.16, -0.14], "mean_distance_to_the_nearest_like_added_atom_Å": {"Cl": 3.4}, "the_surface's_atoms": [{"atoms": "3 Ga, bonded to 1 Cl of the added atoms", "rise_Å": -0.01, "Bader_charge_e": [1.74, 1.66], "change_of_Löwdin_charge_e": -0.14, "back_bonds_an_atom": {"before": 3.0, "kept": 3.0}, "kept_back_bonds": {"to": "N", "length_Å": [1.948, 1.943], "ICOHP_eV": [-5.61, -5.63], "ICOBI": [0.652, 0.667]}}], "broken_back_bonds_in_the_cell": 0}, "levels_eV": {"about": "The edges are the highest filled and lowest empty levels on the mesh, from the vacuum over the top face. The whole slab's are often states of its untreated back, so the upper half's take only levels with a third or more of their weight above about the starting slab's middle, and can jump by 1 eV or more as a level crosses that share. They are a thin slab's, which may be surface states, and aren't the bulk's ionisation energy or electron affinity.", "edges": {"r²SCAN+rVV10": {"before": {"whole_slab": [-6.54, -3.9], "upper_half": [-6.54, -3.06]}, "after": {"whole_slab": [-6.95, -4.31], "upper_half": [-6.95, -3.45]}}, "HSE06": {"before": {"whole_slab": [-7.14, -3.73], "upper_half": [-7.14, -2.93]}, "after": {"whole_slab": [-7.55, -4.13], "upper_half": [-7.55, -3.32]}}}, "rise_of_the_vacuum_level_over_the_held_atoms'_potential": {"r²SCAN+rVV10": 0.42, "RPBE": 0.41, "rev-vdW-DF2": 0.39, "HSE06": 0.41}}, "other_structures": {"others_that_r²SCAN+rVV10_relaxed_to_within_0.01_to_0.2_eV_a_cell": 6, "some_with_other_sites_or_bonds (which needn't be the next lowest)": [{"r²SCAN+rVV10_energy_above_this_one_eV_a_cell": 0.03, "added_atoms": "3 Cl bonded to 1 Ga. Broken bonds of the surface's own: 3."}, {"r²SCAN+rVV10_energy_above_this_one_eV_a_cell": 1.37, "added_atoms": "3 Cl bonded to 1 Ga. Broken bonds of the surface's own: 1."}]}, "structure": {"about": "Relaxed in r²SCAN+rVV10, in Cartesian Å, and without its 81 deepest atoms.", "cell": [[11.006, 0.0, 0.0], [-5.503, 9.531, 0.0], [0.0, 0.0, 31.0]], "added": ["Cl 7.39 2.99 13.59", "Cl -3.64 6.36 13.57", "Cl -0.73 8.25 13.57"], "others": ["H 4.47 1.18 13.75", "H 1.61 8.91 13.71", "H -1.24 5.28 13.71", "H 4.36 4.05 13.65", "H 9.69 2.22 13.62", "H -3.37 8.87 13.62", "H 1.02 5.57 13.44", "H 2.52 2.38 13.43", "H 3.82 8.74 13.42", "H 2.71 5.50 13.41", "H 5.50 8.82 13.40", "H 0.85 2.44 13.37", "O 1.87 6.06 13.22", "O 4.69 8.26 13.20", "O 1.73 2.94 13.19", "O -3.95 9.51 13.19", "O 4.13 4.87 13.18", "O -0.50 4.94 13.18", "O 4.17 1.90 13.18", "O -0.58 1.79 13.17", "O 2.33 9.24 13.16", "Ga 7.33 3.16 11.41", "Ga 1.87 9.51 11.40", "Ga 4.56 4.77 11.40", "Ga 4.55 1.60 11.40", "Ga -0.90 4.78 11.40", "Ga 7.33 6.35 11.39", "Ga -3.68 9.52 11.37", "Ga -0.91 7.96 11.37", "Ga -0.90 1.62 11.37", "Ga 1.84 6.34 11.32", "Ga 4.61 7.98 11.30", "Ga 1.84 3.16 11.28", "N 6.41 1.56 10.79", "N 6.40 4.75 10.78", "N -1.83 6.37 10.75", "N 3.68 6.39 10.75", "N -1.84 3.21 10.74", "N 0.92 7.93 10.74", "N 3.66 0.00 10.74", "N 6.43 7.92 10.71", "N 0.93 4.75 10.70", "N 9.19 0.04 10.70", "N 3.67 3.19 10.70", "N 0.92 1.57 10.69"]}, "run_times": ["r²SCAN+rVV10 relaxation of the starting surface in our DFT code, with other functionals' single points (132 atoms): 542 s on 16 vCPUs (AMD EPYC).", "r²SCAN+rVV10 relaxations of a gas in our DFT code, with other functionals' single points, 6 runs (2 to 4 atoms): 29 to 800 s each on 8 vCPUs (AMD EPYC).", "r²SCAN+rVV10 relaxations with the treatment undone, in our DFT code (132 atoms): 484 s on 16 vCPUs (Intel Xeon 6975P-C).", "HSE06 single points in our DFT code, from r²SCAN+rVV10's states, 2 runs (125 to 132 atoms): 793 to 2,575 s each on 32 vCPUs (AMD EPYC, AMD EPYC 9755).", "basin hopping on the learned potentials PET-MAD-XS and PET-MAD-S (1.6), 4 runs (129 atoms): 1,586 to 3,311 s each on 16 vCPUs (AMD EPYC).", "r²SCAN+rVV10 relaxations of a coverage's candidates in our DFT code, with other functionals' single points, 2 runs (129 atoms): 489 to 2,729 s each on 16 vCPUs (AMD EPYC, Intel Xeon).", "relaxations with a learned potential, and not DFT, 4 runs (129 atoms): 1 to 3 s each on one shared H100.", "r²SCAN+rVV10 relaxations of the surfaces that products leave behind, in our DFT code, with other functionals' single points (125 atoms): 915 s on 16 vCPUs (AMD EPYC)."]}